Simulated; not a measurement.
{"formula": "BaMnCl5", "space_group": "Cc", "property": "magnetic ground state among collinear orders", "method": {"name": "r²SCAN+U+rVV10 (U = 1.7 eV on Mn)", "program": "dft", "known_error": "On oxides and halides with a U in our tests, it told rightly whether a magnet has a net moment or is an antiferromagnet in 158 of 184, missed measured ordered moments by 0.3 μB on average, and gave an order to 10 of 11 that really have none. Its competing phases and elements may have used any of our builds. Put on one zero, their energies agreed within 0.13 meV per atom in nine of ten, but about one magnetic run in fifty ended in another state."}, "notes": ["The moments are spins alone, and a site's is that within a sphere whose radius is about 0.4 of its atom's shortest bond.", "A label such as Cl1 counts that element's sites, in the structure's order.", "In our tests on five chlorides and bromides, the gap in r²SCAN with a U was up to 1.5 eV too narrow."], "caution": "Some of these results are doubtful; see the notes after them.", "values": {"magnetic_order": "antiferromagnetic", "kind_of_order_is_decided_in_this_method": true, "net_moment_μB_per_formula_unit": 0.0, "site_moments_μB": {"Mn": [3.72, -3.72], "Cl1": [0.04, -0.04], "Cl2": [0.04, -0.04], "Cl3": [0.04, -0.04], "Cl4": [0.04, -0.04], "Cl5": [0.03, -0.03]}, "list_of_orders": [{"order": "the ground state's order (spins opposed in all of the Mn–Mn pairs at 5.54 Å and all at 6.32 Å)", "energy_meV_per_magnetic_atom": -22}, {"order": "spins opposed in all of the Mn–Mn pairs at 5.54 Å and none at 6.32 Å", "energy_meV_per_magnetic_atom": -21}, {"order": "spins opposed in all of the Mn–Mn pairs at 5.54 Å and half at 6.32 Å", "energy_meV_per_magnetic_atom": -21}, {"order": "spins opposed in half of the Mn–Mn pairs at 5.54 Å and all at 6.32 Å", "energy_meV_per_magnetic_atom": -10.8}, {"order": "parallel spins", "energy_meV_per_magnetic_atom": 0}]}, "structure": {"cell": {"a": 10.875, "b": 6.453, "c": 11.077, "beta": 116.77}, "sites": [["Ba", "4a", 0, 0.0254, 0], ["Mn", "4a", -0.0003, 0.4972, 0.26], ["Cl", "4a", 0.1262, 0.1993, 0.2988], ["Cl", "4a", 0.1947, 0.3108, 0.8612], ["Cl", "4a", 0.307, 0.1901, 0.6344], ["Cl", "4a", 0.3757, 0.2993, 0.1996], ["Cl", "4a", 0.4961, 0.0305, 0.9902]], "relaxed_in": "r²SCAN+U+rVV10 (U = 1.7 eV on Mn)", "starting_structure": "a calculated one from the Alexandria database"}, "ground_state": {"method": "r²SCAN+U+rVV10", "program": "dft", "energy_above_hull_meV_per_atom": 12}, "notes_on_the_results": {"notes": ["By their coarse meshes of k-points, the list's energies can be several meV off.", "Spins are opposed in all of the Mn–Mn pairs at 5.54 Å and in all at 6.32 Å. The spins form alternating (1 0 −1) layers, 4.7 Å apart. The pairs that Cl bridges at over 140° are Mn–Cl–Mn at 5.54 Å (172°), all opposed.", "This is the lowest state found from ten collinear starts. The list's distances and energies, per Mn, are from rougher runs with fewer k-points, on the structure relaxed from parallel spins. With the full k-points, and relaxed only where that promised a gain, this state lies 22 meV per Mn below parallel spins. Relaxing this order promised next to no gain, so its structure is the one to which the parallel start relaxed. The list leaves out further states, from −10.7 up.", "The electrons with a U may settle in several states, and this is the lowest that a search found in this cell."]}}